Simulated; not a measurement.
{"formula": "LiZnN", "space_group": "F-43m", "property": "relaxed structure and ground state", "method": {"name": "r²SCAN+D4", "program": "dft", "in_general": "The crystal is relaxed with density functional theory in a plane-wave PAW code, using r²SCAN+D4, with spin. That is r²SCAN, a meta-GGA functional, with the D4 correction for dispersion forces. DFT starts from a learned potential's guess (PET-MAD or PET-OMat) where that lies near the starting structure, and from the starting structure too where the guess goes far. A few collinear magnetic orders are tried wherever a moment survives, and the relaxation keeps the starting symmetry unless such an order lowers it. All this is at 0 K, for perfectly ordered crystals, without zero-point energy, spin–orbit coupling or a Hubbard U. D4 adds an attraction between pairs of atoms, whose strength goes by their elements, their numbers of neighbours and their estimated charges, and a term for triples. For many elements the pairs' strength can change abruptly with the number of neighbours, which put steps of up to 40 meV per atom in the energies of their measured crystals as we scaled the cells. Such steps turned up with Be, Na, Mg, K, Ca, Cr, Mn, Fe, Co, Ni, Rb, Sr, Tc, Ru, Pd, In, Sn, Cs, Ba, Eu, Re, Os, Tl and Pb, though seldom with some of them. Smaller ones, of up to about 7 meV per atom, also turned up with some of the other elements, most often Mo and W."}, "values": {"volume_Å3_per_atom": 9.48, "density_g_per_cm3": 5.04, "formation_energy_eV_per_atom": -0.428, "band_gap_eV": 1.11, "least_direct_gap_eV": 1.11, "magnetic_order": "none"}, "structure": {"cell": {"a": 4.846}, "sites": [["Li", "4a", 0, 0, 0], ["Zn", "4b", 0.5, 0.5, 0.5], ["N", "4c", 0.25, 0.25, 0.25]], "relaxed_in": "r²SCAN+D4", "starting_structure": "a measured one from the Crystallography Open Database", "before_relaxation": {"space_group": "F-43m", "cell": {"a": 4.877}, "sites": [["Li", "4a", 0, 0, 0], ["Zn", "4b", 0.5, 0.5, 0.5], ["N", "4c", 0.25, 0.25, 0.25]]}}, "measured": ["Measured at an unlisted temperature: a = 4.877 Å (Juza and Hund, Naturwissenschaften 33, 121, 1946; COD 1528616). Cells that old were often given in kX units, and so may be 0.2% too short. The relaxed volume is 1.9% smaller."], "notes_on_the_results": {"notes": ["Relaxed LiZnN: space group F-43m, 3 atoms in the primitive cell, 9.48 Å³ per atom, 5.04 g/cm³", "Neighbours: Li has 4 N at 2.10 Å and 6 Zn at 2.42 Å [LiN₄ tetrahedron]. Zn has 4 N at 2.10 Å and 6 Li at 2.42 Å [ZnN₄ tetrahedron]. N has 4 Li at 2.10 Å and 4 Zn at 2.10 Å [NLi₄Zn₄ cube]. The shortest Li–Li distance is 3.43 Å and Zn–Zn 3.43 Å.", "Formation energy: −0.428 eV per atom, from bcc Li (space group Im-3m), hcp Zn (space group P6_3/mmc) and N₂ molecules.", "Magnetism: no moments survive from a start with parallel spins.", "Band gap (r²SCAN+D4): 1.11 eV, direct, at Γ."]}, "run_times": {"this_calculation": ["r²SCAN+D4 single point, 2 runs (3 atoms): 4 s (7×7×7 k-mesh, spin-polarised) and 4 s (11×11×11 k-mesh) on 4 vCPUs.", "r²SCAN+D4 relaxation (3 atoms, 7×7×7 k-mesh, 5 steps): 4 s on 4 vCPUs (AMD EPYC).", "r²SCAN+D4 single point with band energies, 2 runs (3 atoms, 7×7×7 k-mesh): 4 s (bands at 72 k-points) and 5 s (bands at 2 k-points) on 4 vCPUs (Intel Xeon).", "Together these used 84 vCPU-seconds."]}}